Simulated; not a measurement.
{"formula": "La6Ga2Al", "space_group": "Immm", "property": "orbital make-up of the electronic states", "method": {"name": "r²SCAN, with Löwdin's projections of the states", "program": "our DFT code", "known_error": "In our tests on 61 crystals, our DFT code and VASP agreed within 0.05 eV on a centre and 1 point on a share nine times in ten, but another choice of orbitals often changes a share by 10 to 60% of itself, and typically moves a centre by 0.1 eV, or by 0.3 for an early metal's d and 0.7 for a metal's p."}, "notes": ["Our DFT code projects the states on free atoms' orbitals, made orthogonal by Löwdin's method, and our own script averages over energy, so counts and shares are approximate.", "A shell's centre is the mean energy of the middle 80% of its filled states, over all its element's atoms, and its marks are the means around their 10% and 90% points. Its count includes its share of the bonds, so a formally empty shell has one too.", "Energies are from the Fermi level, and states are counted down to −12 eV, or −17 for La 5d, Ga 4s, Ga 4p and Al 3p. A shell may have gaps between its marks, so its centre is a mean and needn't be a level. Weight in a distant band can pull a mark far out, and the centre too.", "Densities of states are of both spins, and are converged to about 5%, except beside narrow peaks and in dips. Those at the Fermi level are averaged over about 0.1 eV, so beside a steep edge they take in its tail.", "The rest of the states lies in shells that aren't named, such as most elements' outer s, or in no orbital, as between the atoms. Most metals' empty p shells aren't projected on, so their neighbours' counts and shares take in part of that weight.", "The d shell of La is wide enough to take in part of the neighbours' states, so its weight in the filled states and at the Fermi level can be too high.", "The f shell of La is empty in the free atom, so its count is mixed in from other states, and its weight in the filled states and at the Fermi level depends much on the projection."], "caution": "The crystal's structure or ground state is in some doubt; see the notes after the results.", "structure": {"cell": {"a": 10.138, "b": 10.382, "c": 10.929}, "sites": [["La", "8l", 0, 0.306, 0.2496], ["La", "8m", 0.2031, 0, 0.1694], ["La", "8n", 0.272, 0.3272, 0], ["Ga", "4g", 0, 0.1569, 0], ["Ga", "4i", 0, 0, 0.3814], ["Al", "2b", 0, 0.5, 0.5], ["Al", "2d", 0.5, 0, 0.5]], "relaxed_in": "r²SCAN", "starting_structure": "a calculated one from the Alexandria database"}, "values": {"filled_shells": {"La 5d": {"electrons_per_atom": 2.1, "centre_eV": -1.14, "lower_mark_eV": -3.9, "upper_mark_eV": -0.2}, "La 4f": {"electrons_per_atom": 0.1, "centre_eV": -0.73, "lower_mark_eV": -2.6, "upper_mark_eV": -0.1}, "Ga 4s": {"electrons_per_atom": 1.1, "centre_eV": -5.74, "lower_mark_eV": -6.8, "upper_mark_eV": -3.9}, "Ga 4p": {"electrons_per_atom": 2.1, "centre_eV": -1.22, "lower_mark_eV": -3.1, "upper_mark_eV": -0.3}, "Al 3p": {"electrons_per_atom": 2.2, "centre_eV": -1.22, "lower_mark_eV": -2.1, "upper_mark_eV": -0.3}}, "states_at_the_fermi_level_per_eV_per_atom": 0.87, "mean_states_per_eV_per_atom_in_ranges_from_the_fermi_level": {"−1.5 to 0 eV": 1.12, "−0.3 to 0 eV": 1.13, "0 to 0.3 eV": 0.9, "0 to 1.5 eV": 1.29}, "shares_at_the_fermi_level_percent": {"La 5d": 66, "Ga 4p": 12, "La 4f": 6, "Al 3p": 5, "the rest": 11}, "states_at_the_fermi_level_per_eV_per_atom_of_its_element": {"La 5d": 0.86, "La 4f": 0.082, "Ga 4s": 0.012, "Ga 4p": 0.45, "Al 3p": 0.39}}, "ground_state": {"method": "r²SCAN", "program": "our DFT code", "energy_above_hull_meV_per_atom": 49, "magnetic_order": "ferromagnetic", "kind_of_order_is_decided_in_this_method": false}, "notes_on_the_results": {"notes": ["Within 1.5 eV of the Fermi level the density of states, per eV and atom and averaged over about 0.1 eV, is highest (1.73) at the upper end of that range. Within 1.5 eV of the Fermi level it is lowest (0.78) at the lower end of that range.", "The remaining notes are on the crystal's structure and ground state.", "The magnetic order is undecided, since the lowest states are too close to rank with confidence. DFT often gives a metal weak moments that the real one lacks, so this one's may not be real."]}, "run_times": {"this_property": ["Our DFT code, r²SCAN single point with density of states (18 atoms, 5×5×5 k-mesh, 9×9×9 k-mesh for the density of states, spin-polarised): 2.8 min on 16 vCPUs (AMD EPYC)."]}}